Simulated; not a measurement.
{"formula": "C14H10CuO4", "space_group": "P2_1/c", "property": "effective masses", "method": {"name": "r²SCAN+rVV10 without spin–orbit coupling or phonons, as the bare bands' conductivity masses, averaged over each edge's carriers at 300 K", "program": "The DFT code and BoltzTraP2 26.3.1"}, "notes": ["A carrier's mass is the harmonic mean over directions.", "The distance to the next band is the least at one k-point, among the states within 0.1 eV of the edge.", "A density-of-states mass is that of one band with both spins which would hold as many carriers.", "The moments are held in their order, which a real crystal may have lost at 300 K. Another order, even of nearly the same energy, can halve or double a heavy mass.", "Values are capped at 50 mₑ. A heavier mass is only rough, and the interpolation's noise can make it far too light.", "Coordinates of k are in the reciprocal axes of the conventional cell.", "The remaining notes are on the crystal's structure and ground state.", "r²SCAN binds monovalent Cu in oxides too weakly against divalent Cu and the metal, by about 0.1 eV for each Cu atom in our test against measurement. So it makes Cu₂O unstable against CuO and Cu, though the real one is stable.", "Without a U, the gap in r²SCAN+rVV10 of a compound with moments on an open d shell can be several times too narrow.", "r²SCAN+rVV10 can choose the wrong magnetic order, or give one to a crystal that really has none."], "caution": "Some of these results are doubtful; see the notes after them.", "values": {"electron_mass_mₑ": "over 50", "electron_masses_by_direction_mₑ": {"at 9° from [101]": "over 50", "along b": "over 50", "at 25° from a": "over 50"}, "electron_density_of_states_mass_mₑ": 20, "effective_density_of_conduction_states_at_300_K_per_cm3": 2.2e+21, "conduction_bottom_at": "near k = (0.29, 0, −0.36)", "distance_to_the_next_conduction_band_of_its_spin_eV": 0.0, "distance_to_the_conduction_bottom_of_the_other_spin_eV": 0.57, "hole_mass_mₑ": 6.5, "hole_masses_by_direction_mₑ": {"normal to the bc plane": 2.5, "along c": 30, "along b": 46}, "hole_density_of_states_mass_mₑ": 4.0, "effective_density_of_valence_states_at_300_K_per_cm3": 2e+20, "valence_top_at": "Γ", "distance_to_the_next_valence_band_of_its_spin_eV": 0.0, "distance_to_the_valence_top_of_the_other_spin_eV": 0.1}, "structure": {"cell": {"a": 3.635, "b": 13.387, "c": 11.563, "beta": 91.68}, "sites": [["Cu", "2a", 0, 0, 0], ["H", "4e", 0.0052, 0.209, 0.6664], ["H", "4e", 0.2313, 0.1618, 0.8488], ["H", "4e", 0.2972, 0.5738, 0.0211], ["H", "4e", 0.4054, 0.0396, 0.6714], ["H", "4e", 0.4594, 0.7434, 0.0109], ["C", "4e", 0.1405, 0.1399, 0.1623], ["C", "4e", 0.1422, 0.2331, 0.2176], ["C", "4e", 0.2752, 0.2393, 0.8263], ["C", "4e", 0.3084, 0.0478, 0.2072], ["C", "4e", 0.4481, 0.6037, 0.0959], ["C", "4e", 0.4559, 0.2037, 0.411], ["C", "4e", 0.5101, 0.5358, 0.1851], ["O", "4e", 0.0215, 0.6316, 0.4381], ["O", "4e", 0.2814, 0.5282, 0.6384]], "relaxed_in": "r²SCAN+rVV10", "starting_structure": "a measured one from the Crystallography Open Database"}, "ground_state": {"method": "r²SCAN+rVV10", "program": "dft", "energy_above_hull_meV_per_atom": 277, "magnetic_order": "ferromagnetic", "kind_of_order_is_decided_in_this_method": false}, "notes_on_the_results": {"notes": ["The conduction band comes within 0.02 eV of its bottom at Γ too.", "Electrons, whose edge lies at a point near k = (0.29, 0, −0.36): 210 mₑ at 9° from [101], 230 along b and 640 at 25° from a, with a harmonic mean of 280. Their band comes within 0.02 eV of that edge at Γ, where the gap counts as direct. Their density-of-states mass, that of one band with both spins which would hold as many carriers as all their valleys do, is 19.7 mₑ. At the edge's own wavevector, the next band of its spin lies 0.02 eV higher. Among the states within 0.1 eV of the edge, that vertical distance falls to zero. The other spin's edge lies about 0.57 eV higher.", "HSE06 puts the conduction bottom at zone-boundary point k = (0.5, 0, 0), so the electrons' masses may differ from these.", "The gap of these bands, 1.71 eV, is well under HSE06's, 3.01, but HSE06 can overstate the gaps of such compounds, so either may be the nearer.", "A check of the slopes at some points suggests that the interpolation makes the electrons about 10% too heavy.", "The remaining notes are on the crystal's structure and ground state.", "Its volume ends 5% smaller than in the measured structure from which it began. The calculation leaves out thermal and zero-point expansion.", "The magnetic order is undecided, since the lowest states are too close to rank with confidence."], "on_the_method": {"known_error": "We have no test on magnets or on crystals of molecules or on bands as narrow as its electrons' and holes', whose masses depend strongly on the functional, and whose real carriers often hop as small polarons."}}, "run_times": {"this_property": ["r²SCAN+rVV10 single point with band energies, 5 runs (58 atoms, 80 k-points, spin-polarised): from 34 s (bands at 38 k-points) to 1.9 min (bands at 320 k-points) on 16 vCPUs, summing to 5.5 min.", "BoltzTraP2, band interpolation and Boltzmann transport (58 atoms, 12 bands, 99 irreducible k-points): 6 s on 4 vCPUs (AMD EPYC).", "Together these used 88 vCPU-minutes."]}}